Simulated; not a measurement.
{"formula": "MgWO4", "space_group": "P2/c", "property": "how the gap and the moments change with volume and pressure", "method": {"name": "a calculation under pressure, starting from the crystal as relaxed in LDA", "program": "our DFT code", "run_in": "LDA", "as_run": ["Our DFT code calculated the response to pressure, in LDA."], "in_general": "The crystal is held at 2% less and more volume, or 1% if its gap is narrow, with its shape and atoms relaxed, in the ground state's own method and magnetic order. The gap is that method's own, and not a hybrid's. No slope counts where the two sides differ widely, as when another band edge or spin state takes over. Our DFT code or VASP gives each cell's forces, stress, moments and levels. Our DFT code relaxes the atoms, and our own scripts do so for VASP, whose stress they correct for its cutoff. They also choose the cells and take differences."}, "notes": ["Our DFT code calculated the response to pressure, in LDA."], "structure": {"cell": {"a": 4.634, "b": 5.617, "c": 4.876, "beta": 90.38}, "sites": [["Mg", "2e", 0, 0.1698, 0.25], ["W", "2f", 0.5, 0.6822, 0.25], ["O", "4g", 0.241, 0.121, 0.5989], ["O", "4g", 0.283, 0.3932, 0.066]], "relaxed_in": "LDA", "starting_structure": "a measured one from the Crystallography Open Database"}, "values": {"gap's_slope_with_the_logarithm_of_the_volume_in_eV": -0.83, "gap's_slope_with_pressure_in_meV_per_GPa": 5.3, "least_direct_gap's_slope_with_the_logarithm_of_the_volume_in_eV": -1.04, "growth_of_the_moments_for_1%_more_volume_in_%": null, "bulk_modulus_under_hydrostatic_pressure_in_GPa": 157}, "notes_on_the_results": {"notes": ["Under pressure: with 2% less and more volume (steps of 0.02 in ln V), and the shape and atoms relaxed, the pressure changes by +3.29 and −2.98 GPa, which is a bulk modulus of 157 GPa. Each 1% of volume changes a by 0.37%, b by 0.36% and c by 0.27%.", "The LDA gap changes by +16 meV when squeezed and by −17 meV when stretched, so dE/d ln V is −0.83 eV and dE/dP is 5.3 meV per GPa.", "The least direct gap changes by +21 meV when squeezed and by −21 meV when stretched, so its dE/d ln V is −1.04 eV and its dE/dP is 6.6 meV per GPa."]}, "run_times": {"this_calculation": ["Our DFT code, LDA relaxation in a fixed cell, 7 runs (12 atoms, 300 k-points): from 3 s (1 step) to 20 s (3 steps) on 16 vCPUs (Intel Xeon), summing to 92 s.", "Our DFT code, LDA single point with band energies, 3 runs (12 atoms, 72 k-points): from 6 s (bands at 76 k-points) to 7 s (bands at 97 k-points) on 4 vCPUs (Intel Xeon), summing to 19 s.", "Together these used 26 vCPU-minutes."]}}